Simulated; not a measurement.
{"material": "ErZn₁₂ on AlGaN₂(0001)", "family": "contacts to nitride semiconductors", "design": {"semiconductor": "AlGaN2", "face": "(0001)", "contact": "ErZn12"}, "name": "ErZn₁₂ on AlGaN₂(0001)", "semiconductor": "AlGaN2", "semiconductor_face": "(0001)", "contact": "ErZn12", "contact_structure": "relaxed from COD 1524775", "contact_space_group": "I4/mmm", "spin": "none, so any magnetic order is left out", "terminating_element": null, "segregated_element": null, "method": "Periodic cells of alternating semiconductor and contact, each with two interfaces and its own orientation of the contact, which takes the strain. The learned potential PET-MAD chose each cell's endings and arrangement. Our DFT code then relaxed all but the semiconductor's middle in r²SCAN (PAW, 480 eV). A barrier joins r²SCAN's Fermi level to the bulk's HSE06 band edges through the electrostatic potential in that middle, with spin–orbit coupling in the valence edge. It is the named face's, and the interface energy is the mean of that face's and the opposite one's. The interface energy is against the bulk semiconductor and the strained contact, whose strain energy is the learned potential's, at the chemical potentials given, which are in the middle of any range that is left free, and against the pure element for any added atoms. That with no reservoir has each cell at the potentials that favour it least, of those that the two crystals allow with the difference between the two mixed elements held as given. A relaxation has settled once its forces are under 0.12 eV/Å and the next step promises under 0.03 eV, or once they are under 0.35 eV/Å and two steps have gained under 0.03 eV.", "check_against_measurements": {"summary": "This method failed its comparison with measurements on such contacts. Against published electron barriers of 13 contacts on GaN and AlN, it was 1.16 eV off (root mean square), though studies of n-type and p-type layers differ by more than that among themselves. Within one study, the difference between two contacts was 1.00 eV off, which is worse than the 0.42 eV of predicting none. AlGaN₂, BN, most compounds and interface energies are unchecked. That comparison came before the search was made to favour stoichiometric faces, and a rerun of most of its cases was still worse than predicting none. The calculated gaps of GaN and AlN are 3.15 and 5.61 eV, against a measured 3.43 (Liu et al., MRS Proceedings) and 6.02 (Physical Review B 82, 075208, 2010). So these values are this method's, and aren't known to be a real contact's.", "properties": {}}, "known_limit": "Where our DFT code holds a lanthanide's 4f shell in the core, it uses pslibrary's PAW files with an added f projector. That projector was set by agreement with VASP, so a repeat in VASP isn't wholly independent.", "notes": ["with one cell, the barrier is that of the arrangement found, and another search could give a different one", "across this face the ordered alloy is a stack of pure planes, and each face is tried with only three of its four endings, so which parent compound's layer the contact meets, and a surplus of up to a plane, needn't be a preference", "on this polar face the barrier is rough, as the potential's slope in the semiconductor's middle is followed in a straight line to the face", "the 4f electrons of Er are held in the core, as for a trivalent atom", "every interface is clean and at 0 K; the search lets the outer 3 to 4 Å of each crystal mix, which for a reactive metal can take up most or all of the contact, as that may be only 11 Å thick", "the search is short and can miss the lowest arrangement, and the barriers have no image lowering or band bending", "the k-mesh is shifted to leave out the zone's centre, so states at a band's very edge aren't sampled; a negative barrier means that the Fermi level lies in the band, and its size is rough", "VASP supplied the band edges' small steps from the k-mesh to the true extrema, and the spin–orbit shift", "the learned potential was given Y in place of Er", "the two mixed elements' chemical potentials differ as the energies of formation of AlN and GaN do, or as nearly as the contact allows", "in choosing the cells, any more or less N than a stoichiometric face has was priced at whichever end of the semiconductor's range of chemical potentials favours it least", "AlGaN₂ is an ordered crystal, which stands for the alloy with equal parts", "the search could add or remove outer atoms, so the element that meets the contact needn't be the one that usually ends this face"], "electron_barrier_eV": 1.91, "hole_barrier_eV": 2.27, "hse06_band_gap_eV": 4.18, "interface_energy_J_per_m2": 1.44, "interface_energy_with_no_reservoir_J_per_m2": 1.7, "values_are": "means over the cells", "cells_without_a_result": 0, "barrier_standard_error_eV": 0.27, "barrier_standard_error_is": "from the 0.27 eV by which such a contact's cells usually scatter", "chemical_potentials_against_the_elements_eV": {"Al": -2.6, "Ga": -0.65, "N": -0.65, "Er": -1.35, "Zn": -0.11}, "cells": [{"contact_face": "(110)", "contact_strains_percent": [6.3, 2.1], "area_angstrom2": 68.5, "formula": "Al32Er6Ga40N72Zn52", "electron_barrier_eV": 1.91, "hole_barrier_eV": 2.27, "interface_energy_J_per_m2": 1.44, "rough_electron_barrier_at_the_opposite_face_eV": 2.2, "k_mesh": [6, 2, 1], "largest_force_eV_per_angstrom": 0.106, "relaxation_settled": true, "thickest_mixed_layer_angstrom": 0.0, "contact_atoms": 58, "contact_atoms_over_3.6_angstrom_from_the_semiconductors": 44, "structure_from_the_learned_potential": {"lattice_angstrom": [[0.0, 5.448, 0.0], [-12.582, 0.0, 0.0], [-6.254, 1.184, 37.297]], "species": ["Zn", "Zn", "Zn", "Zn", "Zn", "Zn", "Zn", "Zn", "Zn", "Zn", "Zn", "Zn", "Zn", "Zn", "Zn", "Zn", "Er", "Er", "N", "N", "N", "N", "N", "N", "N", "N", "Ga", "Ga", "Ga", "Ga", "Ga", "Ga", "Ga", "Ga", "N", "N", "N", "N", "N", "N", "N", "N", "Al", "Al", "Al", "Al", "Al", "Al", "Al", "Al", "N", "N", "N", "N", "N", "N", "N", "N", "Ga", "Ga", "Ga", "Ga", "Ga", "Ga", "Ga", "Ga", "N", "N", "N", "N", "N", "N", "N", "N", "Al", "Al", "Al", "Al", "Al", "Al", "Al", "Al", "N", "N", "N", "N", "N", "N", "N", "N", "Ga", "Ga", "Ga", "Ga", "Ga", "Ga", "Ga", "Ga", "N", "N", "N", "N", "N", "N", "N", "N", "Al", "Al", "Al", "Al", "Al", "Al", "Al", "Al", "N", "N", "N", "N", "N", "N", "N", "N", "Ga", "Ga", "Ga", "Ga", "Ga", "Ga", "Ga", "Ga", "Al", "Al", "N", "N", "N", "N", "N", "N", "N", "N", "Al", "Al", "Al", "Al", "Al", "Al", "N", "N", "Ga", "Ga", "N", "N", "N", "N", "Ga", "Ga", "Ga", "Ga", "N", "N", "Ga", "Ga", "Er", "Er", "Zn", "Zn", "Zn", "Zn", "Zn", "Zn", "Zn", "Zn", "Zn", "Zn", "Zn", "Zn", "Zn", "Zn", "Zn", "Zn", "Zn", "Zn", "Zn", "Zn", "Zn", "Zn", "Zn", "Zn", "Zn", "Zn", "Zn", "Zn", "Er", "Er", "Zn", "Zn", "Zn", "Zn", "Zn", "Zn", "Zn", "Zn"], "cartesian_positions_angstrom": [[-7.136, 5.422, -15.434], [-0.745, 2.697, -15.435], [-0.855, -0.024, -15.436], [-7.021, 2.7, -15.434], [-11.146, 4.22, -14.534], [-9.313, 1.499, -14.53], [-4.868, 1.216, -14.469], [-3.011, 3.94, -14.464], [-5.68, 4.166, -13.791], [-2.198, 1.443, -13.791], [-11.991, 1.256, -13.778], [-8.466, 3.98, -13.776], [-10.432, 2.744, -12.496], [-10.028, 0.019, -12.494], [-3.64, 5.415, -12.432], [-4.24, 2.691, -12.432], [-0.699, 4.012, -12.294], [-7.174, 1.278, -12.293], [-1.538, 2.785, -10.551], [-9.457, 0.009, -10.568], [-6.328, 0.061, -10.55], [-10.99, 2.732, -10.565], [-7.802, 2.652, -10.55], [-0.065, 5.376, -10.549], [-3.176, 5.447, -10.495], [-4.688, 2.724, -10.492], [-12.577, 1.767, -9.951], [-7.87, 4.49, -9.95], [-4.777, 4.559, -9.879], [-3.087, 1.834, -9.88], [-9.414, 1.814, -9.859], [-11.032, 4.538, -9.859], [-6.226, 1.832, -9.719], [-1.639, 4.555, -9.718], [-12.575, 1.808, -7.948], [-7.871, 4.532, -7.948], [-3.132, 1.819, -7.901], [-4.731, 4.543, -7.901], [-11.012, 4.536, -7.91], [-9.433, 1.812, -7.91], [-6.276, 1.821, -7.826], [-1.588, 4.545, -7.825], [-11.013, 2.716, -7.338], [-9.432, 5.44, -7.337], [-1.557, 2.706, -7.313], [-6.306, 5.43, -7.313], [-12.572, 0.01, -7.314], [-7.873, 2.734, -7.314], [-4.692, 2.737, -7.297], [-3.171, 0.013, -7.296], [-9.436, -0.002, -5.443], [-11.011, 2.723, -5.443], [-6.3, 5.443, -5.427], [-7.869, 2.727, -5.429], [-3.154, 5.452, -5.416], [-4.712, 2.728, -5.416], [0.003, 0.004, -5.428], [-1.566, 2.719, -5.426], [-11.007, 4.538, -4.763], [-12.577, 1.816, -4.754], [-7.87, 4.54, -4.754], [-9.44, 1.814, -4.763], [-4.724, 4.543, -4.749], [-6.292, 1.816, -4.762], [-1.573, 4.541, -4.762], [-3.141, 1.819, -4.749], [-11.009, 4.54, -2.798], [-12.582, 1.816, -2.798], [-7.864, 4.54, -2.798], [-9.436, 1.816, -2.798], [-4.718, 4.54, -2.798], [-6.291, 1.816, -2.798], [-1.573, 4.54, -2.798], [-3.145, 1.816, -2.798], [-9.436, 0.0, -2.226], [-11.009, 2.724, -2.226], [-6.291, 5.448, -2.226], [-7.864, 2.724, -2.226], [-3.145, 5.448, -2.226], [-4.718, 2.724, -2.226], [0.0, 0.0, -2.226], [-1.573, 2.724, -2.226], [-9.436, 0.0, -0.334], [-11.009, 2.724, -0.334], [-6.291, 5.448, -0.334], [-7.864, 2.724, -0.334], [-3.145, 5.448, -0.334], [-4.718, 2.724, -0.334], [0.0, 0.0, -0.334], [-1.573, 2.724, -0.334], [-11.009, 4.54, 0.334], [-12.582, 1.816, 0.334], [-7.864, 4.54, 0.334], [-9.436, 1.816, 0.334], [-4.718, 4.54, 0.334], [-6.291, 1.816, 0.334], [-1.573, 4.54, 0.334], [-3.145, 1.816, 0.334], [-11.009, 4.54, 2.3], [-12.582, 1.816, 2.3], [-7.864, 4.54, 2.3], [-9.436, 1.816, 2.3], [-4.718, 4.54, 2.3], [-6.291, 1.816, 2.3], [-1.573, 4.54, 2.3], [-3.145, 1.816, 2.3], [-9.436, 0.0, 2.872], [-11.009, 2.724, 2.872], [-6.291, 5.448, 2.872], [-7.864, 2.724, 2.872], [-3.145, 5.448, 2.872], [-4.718, 2.724, 2.872], [0.0, 0.0, 2.872], [-1.573, 2.724, 2.872], [-9.429, -0.007, 4.763], [-11.018, 2.717, 4.763], [-6.286, 5.451, 4.773], [-7.847, 2.726, 4.768], [-3.15, 5.452, 4.787], [-4.716, 2.728, 4.787], [-0.018, 0.001, 4.767], [-1.579, 2.726, 4.772], [-11.019, 4.544, 5.383], [-12.596, 1.815, 5.422], [-7.85, 4.54, 5.422], [-9.427, 1.82, 5.384], [-4.723, 4.544, 5.448], [-6.283, 1.81, 5.44], [-1.582, 4.534, 5.438], [-3.142, 1.821, 5.447], [-1.561, 2.721, 8.018], [-6.301, 5.445, 8.025], [-9.421, 1.826, 7.334], [-11.023, 4.55, 7.333], [-4.731, 4.55, 7.438], [-3.132, 1.826, 7.436], [-0.011, 1.813, 7.402], [-7.851, 4.539, 7.404], [-1.584, 4.527, 7.428], [-6.28, 1.802, 7.432], [-9.451, 0.011, 7.868], [-10.994, 2.735, 7.867], [-12.583, 5.438, 7.934], [-7.862, 2.715, 7.935], [-3.152, 0.007, 7.984], [-4.711, 2.731, 7.985], [-9.499, 0.024, 9.728], [-10.952, 2.747, 9.728], [0.183, 1.77, 10.483], [-8.056, 4.496, 10.492], [-12.582, 5.42, 9.85], [-7.866, 2.699, 9.85], [-3.155, 0.021, 9.88], [-4.71, 2.744, 9.881], [-1.59, 4.601, 10.553], [-6.278, 1.883, 10.557], [-11.002, 4.517, 10.49], [-9.448, 1.796, 10.489], [-1.515, 2.724, 10.01], [-6.352, 0.0, 10.023], [-3.16, 1.826, 10.635], [-4.7, 4.549, 10.638], [-0.966, 2.543, 12.971], [-6.846, -0.188, 12.96], [-9.878, 4.15, 12.75], [-10.506, 1.427, 12.767], [-3.826, 1.292, 12.996], [-3.986, 4.013, 12.989], [-5.88, 2.499, 13.864], [-1.941, -0.222, 13.873], [-11.906, -0.207, 14.086], [-8.489, 2.532, 14.103], [-9.267, 5.359, 14.936], [-11.124, 2.643, 14.944], [-3.04, 2.901, 15.078], [-4.775, 0.168, 15.073], [-6.975, 3.879, 15.817], [-7.101, 1.201, 15.861], [-0.819, 1.156, 15.815], [-0.712, 3.928, 15.863], [-4.848, 2.424, 16.761], [-11.094, -0.214, 16.715], [-9.294, 2.518, 16.721], [-2.959, -0.283, 16.758], [-2.12, 2.516, 17.559], [-8.434, -0.238, 17.526], [-11.956, 2.491, 17.53], [-5.688, -0.203, 17.563], [-10.182, 1.158, 18.864], [-3.951, 3.82, 18.881], [-3.851, 1.095, 18.888], [-10.205, 3.885, 18.867], [-0.739, -0.196, 18.861], [-7.062, 2.526, 18.861], [-11.96, 2.5, 20.173], [-5.687, -0.191, 20.171], [-2.116, 2.536, 20.171], [-8.426, -0.223, 20.174], [-2.997, -0.312, 20.996], [-9.316, 2.576, 21.005], [-11.07, -0.145, 21.007], [-4.806, 2.422, 20.998]]}, "structure_relaxed_in_r2scan": {"lattice_angstrom": [[0.0, 5.448, 0.0], [-12.582, 0.0, 0.0], [-6.265, 1.206, 37.32]], "species": ["Zn", "Zn", "Zn", "Zn", "Zn", "Zn", "Zn", "Zn", "Zn", "Zn", "Zn", "Zn", "Zn", "Zn", "Zn", "Zn", "Er", "Er", "N", "N", "N", "N", "N", "N", "N", "N", "Ga", "Ga", "Ga", "Ga", "Ga", "Ga", "Ga", "Ga", "N", "N", "N", "N", "N", "N", "N", "N", "Al", "Al", "Al", "Al", "Al", "Al", "Al", "Al", "N", "N", "N", "N", "N", "N", "N", "N", "Ga", "Ga", "Ga", "Ga", "Ga", "Ga", "Ga", "Ga", "N", "N", "N", "N", "N", "N", "N", "N", "Al", "Al", "Al", "Al", "Al", "Al", "Al", "Al", "N", "N", "N", "N", "N", "N", "N", "N", "Ga", "Ga", "Ga", "Ga", "Ga", "Ga", "Ga", "Ga", "N", "N", "N", "N", "N", "N", "N", "N", "Al", "Al", "Al", "Al", "Al", "Al", "Al", "Al", "N", "N", "N", "N", "N", "N", "N", "N", "Ga", "Ga", "Ga", "Ga", "Ga", "Ga", "Ga", "Ga", "Al", "Al", "N", "N", "N", "N", "N", "N", "N", "N", "Al", "Al", "Al", "Al", "Al", "Al", "N", "N", "Ga", "Ga", "N", "N", "N", "N", "Ga", "Ga", "Ga", "Ga", "N", "N", "Ga", "Ga", "Er", "Er", "Zn", "Zn", "Zn", "Zn", "Zn", "Zn", "Zn", "Zn", "Zn", "Zn", "Zn", "Zn", "Zn", "Zn", "Zn", "Zn", "Zn", "Zn", "Zn", "Zn", "Zn", "Zn", "Zn", "Zn", "Zn", "Zn", "Zn", "Zn", "Er", "Er", "Zn", "Zn", "Zn", "Zn", "Zn", "Zn", "Zn", "Zn"], "cartesian_positions_angstrom": [[-7.101, 5.427, -15.479], [-0.772, 2.703, -15.481], [-0.845, 0.001, -15.466], [-7.025, 2.726, -15.466], [-11.174, 4.185, -14.516], [-9.28, 1.461, -14.516], [-4.89, 1.272, -14.468], [-2.981, 3.997, -14.469], [-5.628, 4.184, -13.816], [-2.243, 1.461, -13.816], [-11.961, 1.289, -13.809], [-8.492, 4.011, -13.808], [-10.417, 2.752, -12.481], [-10.034, 0.028, -12.481], [-3.652, 5.421, -12.421], [-4.216, 2.696, -12.421], [-0.689, 4.006, -12.271], [-7.182, 1.279, -12.27], [-1.533, 2.792, -10.545], [-9.461, 0.009, -10.547], [-6.331, 0.068, -10.545], [-10.984, 2.733, -10.546], [-7.795, 2.65, -10.543], [-0.07, 5.374, -10.543], [-3.177, 5.451, -10.48], [-4.688, 2.727, -10.48], [-12.576, 1.766, -9.962], [-7.871, 4.49, -9.962], [-4.78, 4.562, -9.885], [-3.084, 1.838, -9.885], [-9.411, 1.816, -9.859], [-11.035, 4.54, -9.859], [-6.222, 1.834, -9.72], [-1.642, 4.558, -9.72], [-12.576, 1.807, -7.936], [-7.87, 4.531, -7.936], [-3.13, 1.82, -7.891], [-4.734, 4.544, -7.891], [-11.014, 4.538, -7.893], [-9.432, 1.814, -7.893], [-6.276, 1.82, -7.815], [-1.588, 4.544, -7.814], [-11.014, 2.716, -7.34], [-9.432, 5.44, -7.34], [-1.556, 2.706, -7.316], [-6.307, 5.43, -7.316], [-12.574, 0.011, -7.316], [-7.872, 2.735, -7.316], [-4.692, 2.738, -7.301], [-3.172, 0.014, -7.301], [-9.436, -0.002, -5.435], [-11.01, 2.722, -5.435], [-6.299, 5.443, -5.418], [-7.867, 2.726, -5.42], [-3.154, 5.451, -5.409], [-4.71, 2.727, -5.409], [0.003, 0.002, -5.42], [-1.565, 2.719, -5.418], [-11.007, 4.537, -4.768], [-12.576, 1.816, -4.758], [-7.87, 4.54, -4.758], [-9.439, 1.813, -4.768], [-4.724, 4.542, -4.755], [-6.291, 1.816, -4.767], [-1.572, 4.54, -4.767], [-3.14, 1.818, -4.755], [-11.009, 4.54, -2.798], [-12.582, 1.816, -2.798], [-7.864, 4.54, -2.798], [-9.436, 1.816, -2.798], [-4.718, 4.54, -2.798], [-6.291, 1.816, -2.798], [-1.573, 4.54, -2.798], [-3.145, 1.816, -2.798], [-9.436, 0.0, -2.226], [-11.009, 2.724, -2.226], [-6.291, 5.448, -2.226], [-7.864, 2.724, -2.226], [-3.145, 5.448, -2.226], [-4.718, 2.724, -2.226], [0.0, 0.0, -2.226], [-1.573, 2.724, -2.226], [-9.436, 0.0, -0.334], [-11.009, 2.724, -0.334], [-6.291, 5.448, -0.334], [-7.864, 2.724, -0.334], [-3.145, 5.448, -0.334], [-4.718, 2.724, -0.334], [0.0, 0.0, -0.334], [-1.573, 2.724, -0.334], [-11.009, 4.54, 0.334], [-12.582, 1.816, 0.334], [-7.864, 4.54, 0.334], [-9.436, 1.816, 0.334], [-4.718, 4.54, 0.334], [-6.291, 1.816, 0.334], [-1.573, 4.54, 0.334], [-3.145, 1.816, 0.334], [-11.009, 4.54, 2.3], [-12.582, 1.816, 2.3], [-7.864, 4.54, 2.3], [-9.436, 1.816, 2.3], [-4.718, 4.54, 2.3], [-6.291, 1.816, 2.3], [-1.573, 4.54, 2.3], [-3.145, 1.816, 2.3], [-9.436, 0.0, 2.872], [-11.009, 2.724, 2.872], [-6.291, 5.448, 2.872], [-7.864, 2.724, 2.872], [-3.145, 5.448, 2.872], [-4.718, 2.724, 2.872], [0.0, 0.0, 2.872], [-1.573, 2.724, 2.872], [-9.426, -0.012, 4.757], [-11.017, 2.712, 4.757], [-6.283, 5.446, 4.766], [-7.844, 2.72, 4.76], [-3.149, 5.447, 4.784], [-4.713, 2.723, 4.784], [-0.018, -0.004, 4.76], [-1.578, 2.722, 4.766], [-11.019, 4.539, 5.389], [-12.598, 1.808, 5.43], [-7.845, 4.533, 5.43], [-9.424, 1.815, 5.389], [-4.724, 4.54, 5.46], [-6.281, 1.802, 5.45], [-1.581, 4.526, 5.449], [-3.138, 1.816, 5.46], [-1.552, 2.713, 8.058], [-6.306, 5.437, 8.06], [-9.418, 1.811, 7.325], [-11.024, 4.535, 7.325], [-4.734, 4.54, 7.438], [-3.125, 1.817, 7.437], [-0.013, 1.799, 7.394], [-7.846, 4.524, 7.395], [-1.58, 4.514, 7.421], [-6.28, 1.789, 7.422], [-9.448, -0.008, 7.874], [-10.993, 2.716, 7.874], [-12.581, 5.424, 7.959], [-7.86, 2.701, 7.959], [-3.146, -0.007, 7.998], [-4.713, 2.716, 7.999], [-9.491, -0.011, 9.717], [-10.948, 2.713, 9.717], [0.205, 1.735, 10.54], [-8.062, 4.46, 10.54], [-12.579, 5.396, 9.853], [-7.859, 2.673, 9.852], [-3.149, 0.002, 9.877], [-4.707, 2.725, 9.878], [-1.589, 4.604, 10.631], [-6.269, 1.883, 10.636], [-11.005, 4.476, 10.499], [-9.432, 1.753, 10.498], [-1.506, 2.707, 10.038], [-6.35, -0.017, 10.043], [-3.159, 1.806, 10.635], [-4.695, 4.53, 10.635], [-1.034, 2.617, 12.897], [-6.802, -0.113, 12.89], [-9.755, 4.357, 12.668], [-10.664, 1.634, 12.671], [-3.812, 1.392, 12.996], [-4.016, 4.114, 12.989], [-5.921, 2.556, 13.775], [-1.921, -0.163, 13.797], [-11.841, -0.176, 14.003], [-8.574, 2.549, 14.008], [-9.237, 5.415, 14.889], [-11.172, 2.691, 14.892], [-3.041, 2.885, 15.05], [-4.788, 0.156, 15.044], [-6.985, 3.936, 15.719], [-7.098, 1.272, 15.783], [-0.831, 1.216, 15.724], [-0.725, 3.998, 15.788], [-4.86, 2.442, 16.75], [-11.098, -0.21, 16.665], [-9.306, 2.517, 16.666], [-2.962, -0.273, 16.748], [-2.117, 2.556, 17.526], [-8.435, -0.184, 17.456], [-11.968, 2.543, 17.462], [-5.704, -0.169, 17.524], [-10.223, 1.167, 18.83], [-3.97, 3.829, 18.877], [-3.849, 1.104, 18.879], [-10.178, 3.892, 18.832], [-0.755, -0.153, 18.822], [-7.066, 2.571, 18.819], [-11.996, 2.546, 20.119], [-5.7, -0.169, 20.157], [-2.119, 2.556, 20.158], [-8.404, -0.178, 20.116], [-3.005, -0.284, 21.009], [-9.322, 2.549, 20.991], [-11.078, -0.169, 20.992], [-4.814, 2.442, 21.007]]}}], "notes_on_the_results": {"notes": ["the search could add or remove atoms at the chemical potentials given, as if from a reservoir, and the interface energy includes what that gained; had the two crystals been their only source, with pure elements left over or the alloy's proportions shifted, the same cells would give 1.70 J/m², or less if those elements reacted in turn"]}, "run_times": ["structure search with the learned potential PET-MAD (202 atoms): 843 s on 16 vCPUs (Intel Xeon).", "r²SCAN relaxation in our DFT code (202 atoms): 569 s on 16 vCPUs (AMD EPYC).", "r²SCAN single point in our DFT code (202 atoms): 1,212 s on 16 vCPUs (AMD EPYC)."]}